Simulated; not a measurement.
{"formula": "KTlHgSnTe4", "space_group": "I222", "property": "phonon spectrum", "method": {"name": "harmonic phonons by finite displacements in r²SCAN+rVV10", "program": "The DFT code for the forces and phonopy 4.13 for the dynamical matrices, with our own scripts for the force constants, their interpolation and the sums", "known_error": "In our tests of r²SCAN on insulators without moments, the highest optical frequency at Γ, without any longitudinal shift, was typically 1.3% from the measured one (91 crystals) and the entropy at 298 K 1.2% (62), with nine in ten within about 6 and 4%, but one soft polar mode was 30% too low. Those tests had phonopy's usual interpolation, and not this one, which hasn't been tested against measurement. It's least sure for the softest sound waves, which it can make too stiff or too soft, and so for the displacements, above all in layers, chains or molecules."}, "notes": ["The force constants are from frozen waves at 5 distinct wavevectors, on a superlattice that is at least 14 Å across.", "The LO–TO splitting is from Born charges and ε∞ found by perturbation theory with r²SCAN.", "The optical frequencies at Γ are without the shift of the longitudinal modes.", "The sums over the modes are given whether or not the crystal survives to each temperature, and leave out anharmonicity and thermal expansion.", "An instability between the calculated wavevectors could be missed, as could a weak one to a uniform strain.", "The Debye temperature is that of a Debye spectrum with the same mean frequency, and can lie far from the usual one, which rests on the sound waves.", "Wavevectors q are in the reciprocal axes of the conventional cell.", "The vibrations are calculated without spin–orbit coupling, which can shift them with such heavy atoms.", "The remaining notes are on the crystal's structure and ground state.", "Without spin–orbit coupling, a narrow gap in r²SCAN+rVV10 of a compound of Sb, Te, Hg or Tl can be too wide as well as too narrow.", "With spin–orbit coupling a gap in r²SCAN+rVV10 is usually too narrow, so it needn't be nearer the real one than the gap without."], "structure": {"cell": {"a": 7.276, "b": 8.448, "c": 8.558}, "sites": [["K", "2a", 0, 0, 0], ["Tl", "2b", 0.5, 0, 0], ["Hg", "2d", 0, 0.5, 0], ["Sn", "2c", 0, 0, 0.5], ["Te", "8k", 0.2391, 0.1814, 0.6803]], "relaxed_in": "r²SCAN+rVV10", "starting_structure": "a calculated one from the Open Quantum Materials Database"}, "values": {"has_imaginary_modes": false, "highest_frequency_cm-1": 193, "optical_frequencies_at_gamma_cm-1": [22, 31, 37, 37, 39, 52, 65, 66, 75, 77, 84, 94, 102, 109, 116, 124, 125, 128, 176, 176, 187], "highest_longitudinal_frequency_at_gamma_cm-1": 193, "frequencies_at_zone_boundary_cm-1": {"q = (0, 0, 1)": [20, 30, 35, 36, 39, 40, 49, 55, 62, 75, 77, 79, 81, 96, 101, 102, 105, 107, 117, 120, 131, 180, 180, 188], "q = (0, 1/2, 1/2)": [22, 26, 30, 31, 38, 41, 42, 51, 54, 70, 74, 77, 78, 94, 96, 100, 108, 110, 122, 126, 130, 176, 180, 188], "q = (1/2, 1/2, 0)": [22, 28, 33, 34, 41, 44, 48, 54, 55, 63, 68, 73, 74, 95, 99, 105, 105, 108, 122, 123, 136, 177, 178, 190], "q = (1/2, 0, 1/2)": [23, 24, 33, 35, 44, 47, 49, 52, 57, 61, 65, 72, 74, 91, 96, 105, 106, 117, 119, 125, 136, 177, 179, 189]}, "dispersion_cm-1": {"(ζ, 0, 0)": {"ζ = 0": [0, 0, 0, 22, 31, 37, 37, 43, 53, 65, 66, 76, 77, 84, 94, 102, 116, 117, 125, 128, 135, 176, 176, 193], "ζ = 1/4*": [11, 16, 24, 31, 33, 39, 42, 46, 57, 64, 67, 68, 76, 86, 95, 105, 112, 115, 125, 128, 136, 177, 177, 193], "ζ = 1/2*": [13, 26, 30, 36, 44, 45, 51, 51, 59, 65, 67, 70, 73, 90, 96, 104, 108, 112, 123, 125, 136, 178, 178, 191], "ζ = 3/4*": [17, 30, 35, 38, 39, 43, 47, 55, 64, 73, 74, 76, 77, 94, 98, 101, 108, 108, 119, 121, 133, 179, 180, 189], "ζ = 1": [20, 30, 35, 36, 39, 40, 49, 55, 62, 75, 77, 79, 81, 96, 101, 102, 105, 107, 117, 120, 131, 180, 180, 188]}, "(0, ζ, 0)": {"ζ = 0": [0, 0, 0, 22, 31, 37, 39, 42, 52, 65, 68, 75, 77, 94, 101, 102, 109, 120, 124, 125, 128, 176, 180, 187], "ζ = 1/4*": [13, 15, 22, 25, 33, 37, 40, 42, 55, 66, 66, 75, 78, 94, 100, 102, 109, 118, 123, 125, 129, 176, 180, 187], "ζ = 1/2*": [19, 28, 30, 31, 38, 39, 42, 46, 61, 67, 71, 76, 78, 95, 99, 101, 109, 113, 121, 123, 130, 178, 180, 188], "ζ = 3/4*": [20, 31, 34, 37, 37, 40, 47, 53, 62, 75, 76, 76, 77, 97, 99, 102, 107, 108, 118, 121, 131, 179, 180, 188], "ζ = 1": [20, 30, 35, 36, 39, 40, 49, 55, 62, 75, 77, 79, 81, 96, 101, 102, 105, 107, 117, 120, 131, 180, 180, 188]}, "(0, 0, ζ)": {"ζ = 0": [0, 0, 0, 25, 31, 37, 39, 44, 52, 66, 67, 75, 77, 84, 94, 102, 109, 116, 124, 128, 134, 176, 182, 187], "ζ = 1/4*": [14, 15, 22, 25, 33, 39, 41, 44, 54, 66, 66, 75, 78, 86, 95, 102, 109, 115, 123, 128, 133, 177, 181, 187], "ζ = 1/2*": [24, 24, 24, 35, 36, 40, 46, 47, 58, 68, 69, 75, 80, 90, 96, 101, 108, 113, 122, 128, 129, 178, 181, 187], "ζ = 3/4*": [22, 28, 31, 37, 38, 40, 49, 52, 61, 73, 76, 76, 81, 94, 100, 101, 106, 109, 120, 121, 130, 180, 180, 188], "ζ = 1": [20, 30, 35, 36, 39, 40, 49, 55, 62, 75, 77, 79, 81, 96, 101, 102, 105, 107, 117, 120, 131, 180, 180, 188]}}, "density_of_states": {"bin_width_cm-1": 10, "percent_of_modes": [0, 2, 8, 10, 11, 5, 7, 10, 1, 8, 9, 5, 8, 4, 0, 0, 0, 8, 4, 1]}, "mean_frequency_cm-1": 86, "mean_frequency_by_element_cm-1": {"K": 109, "Tl": 37, "Hg": 57, "Sn": 128, "Te": 90}, "debye_temperature_of_the_mean_frequency_K": 165, "widest_gap_cm-1": 39, "branch_groups": [{"branches": 21, "range_cm-1": [0, 137], "kinetic_energy_percent": {"Te": 51, "Tl": 14, "K": 14, "Hg": 14}}, {"branches": 3, "range_cm-1": [176, 193], "kinetic_energy_percent": {"Sn": 58, "Te": 41}}], "zero_point_energy_meV_per_atom": 16.0, "vibrational_free_energy_meV_per_atom": {"50 K": 13, "100 K": 3, "200 K": -33, "298 K": -81, "600 K": -272, "1000 K": -586}, "vibrational_entropy_J_per_K_mol_atoms": {"50 K": 12.9, "100 K": 26.0, "200 K": 41.9, "298 K": 51.5, "600 K": 68.8, "1000 K": 81.5}, "isochoric_heat_capacity_J_per_K_mol_atoms": {"50 K": 15.6, "100 K": 21.5, "200 K": 23.9, "298 K": 24.5, "600 K": 24.8, "1000 K": 24.9}, "isochoric_specific_heat_at_298_K_J_per_g_K": 0.182, "mean_on_site_force_constant_N_per_m": {"K": 29, "Tl": 19, "Hg": 53, "Sn": 144, "Te": 74}, "rms_displacement_along_one_axis_at_298_K_Å": {"K": 0.154, "Tl": 0.201, "Hg": 0.17, "Sn": 0.122, "Te": 0.129}, "rms_displacement_along_one_axis_at_0_K_Å": {"K": 0.066, "Tl": 0.051, "Hg": 0.046, "Sn": 0.041, "Te": 0.044}, "rms_displacement_by_axis_at_298_K_Å": {"K": {"a": 0.15, "b": 0.166, "c": 0.145}, "Tl": {"a": 0.153, "b": 0.183, "c": 0.252}, "Hg": {"a": 0.117, "b": 0.185, "c": 0.195}, "Sn": {"a": 0.108, "b": 0.129, "c": 0.128}, "Te": {"a": 0.134, "b": 0.127, "c": 0.126}}}, "ground_state": {"method": "r²SCAN+rVV10", "program": "dft", "energy_above_hull_meV_per_atom": 0, "magnetic_order": "none"}, "notes_on_the_results": {"notes": ["For the interpolation, each force constant, apart from the dipoles' part, which is summed by Ewald's method, is shared among its pair's periodic images, with weights that fall as the seventh power of their distance, and the shares are then adjusted to meet Born and Huang's conditions of rotational invariance and zero stress. That leaves the modes at the superlattice's own wavevectors as they were calculated.", "The zone's boundary is listed only where a wave doubles the cell. The softest mode there has 61% of its kinetic energy on Tl and 32% on Hg, and moves the atoms mostly along c. Tl moves furthest.", "The dispersion's lines are in the reciprocal axes of the conventional cell, and run from Γ up to the wave that doubles the primitive cell. A point with * is interpolated, which is least sure for the lowest branches, and can make a real mode imaginary, or an imaginary one real. At ζ = 0 the longitudinal modes have their shift for that direction."]}, "run_times": {"this_property": ["r²SCAN+rVV10 single point (8 atoms, 128 k-points): 34 s on 4 vCPUs (Intel Xeon).", "r²SCAN+rVV10 single point, 58 runs: from 12 s (8 atoms, 128 k-points) to 48 s (16 atoms, 64 k-points) on 16 vCPUs, summing to 25 min.", "r²SCAN DFPT permittivity and Born charges with their ground state (8 atoms, 96 k-points, further k-points of its own for the field's response): 57 s on 16 vCPUs (Intel Xeon).", "phonopy, phonon spectrum and thermal properties from given force constants (8 atoms): 5 s on 4 vCPUs (Intel Xeon).", "phonopy, phonon spectrum and thermal properties from given force constants (8 atoms): 15 s on 1 vCPU (Intel Xeon).", "phonopy, phonon density of states from given force constants (8 atoms): 6 s on 1 vCPU (Intel Xeon).", "phonopy, phonon dispersion from given force constants (8 atoms): 1 s on 1 vCPU (Intel Xeon).", "Together these used 7.0 vCPU-hours."]}}